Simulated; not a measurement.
{"material": "amorphous SiO₂/largely crystalline HfO₂ with an oxide layer of 75% Yb and 25% Ta", "family": "dipole layers between amorphous silica and largely crystalline hafnia", "design": {"dopant": "Yb", "codopant": "Ta", "share": 25}, "added_cations_1e14_per_cm2": {"Ta": 1.81, "Yb": 5.44}, "method": "Learned potentials made this structure. NEP89 quenched the two films, and PET-MAD relaxed them, and then, with every mass set to 25 u, melted the middle of the stack at 5000 K, held it at 3200 K for 4.5 ps, cooled it to 1400 K in 9 ps and then to 100 K, and relaxed it. r²SCAN in VASP at 420 eV (PAW, Γ point, dipole correction) then relaxed it for up to 12 steps, towards 0.12 eV/Å. Atoms tagged 0 stayed where the potentials put them, and those tagged 2 moved as one body. A threshold shift is the vacuum step of a blank, which is the same stack with a layer of HfO₂, less this stack's. The learned potential is poor for open 4f shells, so it melted Lu in place of Yb, and only the DFT relaxation tells the two apart. There Yb is trivalent, with its 4f electrons held in the core, so their levels are left out of the gap. Our DFT code has no PAW file of Eu, Gd or Yb with 4f in the core, so VASP calculated these cells. The undoped ones are our DFT code's.", "check_against_measurements": "This method missed its check: for six elements, differences between mean shifts were 0.32 V off, where 0.25 was allowed and predicting no change gives 0.44. That supports a large change's direction, and not its size. The other quantities are unchecked. No measured shift was compared for Yb.", "limits": "There is no silicon channel, gate metal or fixed charge, and the layer was put at the interface by hand. The potentials have no explicit long-range electrostatics. PET-MAD's energies favour large dipoles more than r²SCAN's do, so it probably exaggerates differences between layers. The slab's free faces can set its gap. The melt's height is fixed by an assumed volume for each oxide, which the added thickness mostly repeats.", "note": "This is one small glass. Its step scatters from glass to glass by 0.6 to 1.2 V, depending on the layer, so only the mean of many is a prediction. A state's shares are of its weight inside VASP's PAW spheres, and another division would give other shares.", "zero_of_the_shifts": "The blank only adds HfO₂ to HfO₂, which should shift nothing, yet its vacuum step lies 0.26 ± 0.05 V from that of the stack with no layer, for an unknown cause. So the zero of these shifts is unsure by about that much, and those from the blank were mostly more negative than the measured ones.", "threshold_shift_of_all_cells_V": {"mean": 0.003, "standard_error": 0.075, "cells": 128, "mean_from_the_stack_with_no_layer": 0.268}, "r2SCAN": {"vacuum_step_hafnia_less_silica_eV": -1.148, "slab_gap_eV": 3.568, "highest_filled_state_shares": {"O": 0.9, "Si": 0.0, "Hf": 0.06, "Yb": 0.04, "Ta": 0.0}, "lowest_empty_state_shares": {"O": 0.17, "Si": 0.01, "Hf": 0.03, "Yb": 0.06, "Ta": 0.73}, "threshold_shift_V": -0.218, "largest_force_left_eV_per_angstrom": 0.065, "dopants": {"Ta": {"effective_coordination_number": 5.18, "oxygen_bond_angstrom": 1.96, "share_of_its_oxygens_on_Si": 0.75, "share_of_its_oxygens_on_Hf": 0.42}, "Yb": {"effective_coordination_number": 4.74, "oxygen_bond_angstrom": 2.157, "share_of_its_oxygens_on_Si": 0.48, "share_of_its_oxygens_on_Hf": 0.52}}, "Si_O_Si_bridges": 38, "oxygens_on_one_Si": 20, "O_O_bonds": 0}, "structure_from_the_learned_potentials": {"cell_angstrom": [10.5, 10.5, 29.0], "elements": "O O O O O Si Si O Si Si Si Si O O O O O O Si O O O Si O Si Si O Si Si O O O O O O Si O O O O Si O O O O Si Si Si O O O Si Si Si O O O O O O O Si O O O Si O O Si Si O O Hf O O O Hf Hf O O O O Hf O O Hf O O Hf O Hf O O O Hf O O O O O Hf Hf O O O O O O O Hf O O O O O O O Hf Hf Hf Hf O O O O O Hf O O Hf Hf O O Hf Hf O O Hf Hf O Hf Hf O O Yb O O O O O Yb O Yb Yb Yb O O O O O Ta Ta Yb O O O", "tags": "0001110111010010110000111011001110100011000101001010110000100111100011111221121121211121112222111222211222222112111211222111222222121121121112211111111111111111111111", "positions_angstrom": [[0.65, 7.372, 8.652], [7.923, 1.244, 8.881], [8.606, 9.774, 5.868], [6.032, 8.158, 14.066], [2.036, 1.351, 11.266], [1.834, 7.465, 12.548], [7.054, 9.508, 6.31], [3.69, 9.583, 14.578], [7.851, 2.89, 9.237], [6.189, 2.307, 13.879], [3.577, 5.791, 7.243], [2.847, 10.243, 13.288], [9.646, 9.429, 8.175], [1.666, 3.479, 5.316], [9.131, 8.038, 10.379], [0.365, 2.667, 7.414], [0.221, 2.82, 12.388], [2.072, 6.626, 11.152], [6.63, 6.561, 7.046], [2.725, 1.775, 6.937], [2.504, 6.864, 6.643], [7.392, 6.573, 8.49], [1.814, 2.916, 11.813], [10.083, 0.925, 10.639], [7.837, 0.005, 13.261], [6.426, 0.661, 8.618], [5.556, 0.427, 9.993], [9.505, 2.081, 11.576], [10.016, 9.482, 6.607], [9.395, 3.806, 5.543], [8.824, 3.143, 10.567], [5.45, 5.953, 14.689], [4.116, 10.49, 12.26], [0.58, 0.2, 6.424], [6.786, 10.026, 12.062], [1.262, 1.297, 7.427], [8.175, 3.65, 7.856], [7.003, 2.709, 5.617], [6.452, 3.391, 9.816], [4.306, 5.238, 10.961], [0.353, 3.848, 6.267], [1.536, 0.612, 8.856], [5.041, 6.431, 7.334], [5.683, 1.966, 12.282], [3.737, 4.37, 6.497], [1.722, 5.713, 16.3], [5.783, 1.675, 5.926], [3.136, 2.977, 5.932], [8.611, 1.317, 12.679], [4.432, 2.27, 5.199], [2.518, 3.322, 13.171], [7.929, 3.869, 6.269], [2.838, 5.383, 10.337], [1.068, 0.39, 10.349], [6.676, 9.743, 7.883], [6.801, 7.912, 6.141], [5.627, 1.62, 7.56], [6.175, 0.134, 5.484], [4.963, 3.254, 18.006], [0.434, 5.36, 6.884], [0.163, 8.031, 6.191], [10.299, 8.524, 9.394], [0.883, 9.292, 10.342], [3.122, 7.118, 13.534], [3.062, 6.635, 16.099], [0.928, 6.899, 7.097], [2.892, 5.455, 8.674], [7.207, 5.324, 6.159], [5.49, 0.471, 11.611], [6.752, 6.663, 13.871], [1.978, 3.986, 10.619], [0.923, 9.004, 15.002], [10.435, 2.232, 18.441], [1.668, 10.46, 21.788], [10.412, 8.065, 23.798], [7.07, 9.066, 19.538], [8.641, 5.046, 19.645], [3.415, 1.377, 22.272], [4.863, 5.877, 17.917], [7.006, 3.803, 19.61], [6.917, 0.007, 23.743], [8.144, 6.499, 14.719], [10.413, 6.625, 22.275], [8.768, 0.976, 18.121], [2.161, 4.275, 15.74], [8.646, 10.291, 19.716], [5.164, 7.74, 21.985], [3.73, 9.026, 19.436], [1.771, 9.902, 19.71], [1.707, 3.313, 18.27], [5.165, 9.213, 23.373], [8.676, 5.211, 21.789], [3.415, 0.007, 23.745], [8.662, 7.737, 21.987], [3.327, 2.188, 18.529], [3.449, 0.965, 20.116], [2.019, 9.104, 12.507], [6.911, 8.066, 23.801], [5.164, 2.491, 21.981], [6.916, 5.256, 23.744], [5.165, 3.962, 23.372], [1.668, 4.8, 19.751], [1.743, 8.567, 17.925], [10.418, 5.256, 23.748], [3.415, 5.258, 23.746], [3.416, 8.067, 23.799], [8.676, 10.46, 21.789], [1.667, 5.21, 21.789], [10.417, 0.005, 23.746], [3.506, 7.394, 18.209], [6.967, 4.032, 16.371], [8.665, 2.488, 21.986], [3.31, 6.419, 20.039], [0.279, 6.347, 15.913], [10.458, 6.386, 20.037], [1.664, 7.738, 21.988], [1.643, 5.96, 17.965], [8.724, 4.883, 16.166], [3.413, 6.628, 22.274], [6.912, 6.627, 22.275], [1.665, 9.212, 23.374], [8.887, 6.114, 17.896], [10.298, 9.037, 19.502], [10.361, 3.8, 19.911], [5.17, 10.464, 21.788], [10.417, 2.816, 23.796], [8.665, 9.211, 23.374], [6.913, 2.817, 23.798], [1.668, 2.488, 21.985], [1.667, 3.962, 23.374], [10.414, 7.488, 18.168], [3.417, 2.816, 23.798], [5.692, 0.604, 17.938], [5.266, 4.897, 19.654], [6.914, 1.378, 22.273], [6.905, 6.203, 20.186], [6.947, 1.116, 20.176], [8.668, 3.962, 23.373], [5.478, 10.157, 19.7], [9.036, 3.59, 17.781], [1.051, 2.897, 14.666], [10.416, 1.375, 22.272], [5.166, 5.213, 21.787], [9.907, 3.923, 14.927], [1.636, 0.048, 16.264], [4.631, 8.511, 16.643], [6.865, 0.807, 14.364], [6.862, 3.7, 13.543], [0.389, 7.168, 13.239], [3.467, 3.817, 19.989], [5.06, 0.264, 15.987], [6.864, 6.323, 12.245], [7.072, 2.397, 18.081], [7.27, 7.442, 10.34], [5.975, 4.251, 11.616], [3.382, 1.165, 16.723], [1.519, 0.732, 18.346], [0.476, 1.792, 16.237], [10.369, 1.091, 20.197], [8.74, 9.331, 13.857], [9.937, 8.033, 14.804], [4.316, 7.696, 14.898], [4.925, 4.362, 16.152], [5.078, 2.366, 15.042], [9.472, 8.436, 16.626], [1.98, 0.866, 14.081]]}, "structure_after_r2SCAN": {"cell_angstrom": [10.5, 10.5, 29.0], "elements": "O O O O O Si Si O Si Si Si Si O O O O O O Si O O O Si O Si Si O Si Si O O O O O O Si O O O O Si O O O O Si Si Si O O O Si Si Si O O O O O O O Si O O O Si O O Si Si O O Hf O O O Hf Hf O O O O Hf O O Hf O O Hf O Hf O O O Hf O O O O O Hf Hf O O O O O O O Hf O O O O O O O Hf Hf Hf Hf O O O O O Hf O O Hf Hf O O Hf Hf O O Hf Hf O Hf Hf O O Yb O O O O O Yb O Yb Yb Yb O O O O O Ta Ta Yb O O O", "tags": "0001110111010010110000111011001110100011000101001010110000100111100011111221121121211121112222111222211222222112111211222111222222121121121112211111111111111111111111", "positions_angstrom": [[0.65, 7.372, 8.652], [7.923, 1.244, 8.881], [8.606, 9.774, 5.868], [6.211, 7.935, 13.943], [2.13, 1.152, 11.253], [1.921, 7.225, 12.469], [7.054, 9.508, 6.31], [3.796, 9.286, 14.468], [7.865, 2.877, 9.233], [6.396, 2.087, 13.787], [3.577, 5.791, 7.243], [2.975, 9.972, 13.17], [9.646, 9.429, 8.175], [1.666, 3.479, 5.316], [9.098, 8.004, 10.363], [0.365, 2.667, 7.414], [0.365, 2.717, 12.295], [2.101, 6.423, 11.071], [6.63, 6.561, 7.046], [2.725, 1.775, 6.937], [2.504, 6.864, 6.643], [7.392, 6.573, 8.49], [1.963, 2.737, 11.724], [10.131, 0.953, 10.504], [8.02, -0.203, 13.117], [6.426, 0.661, 8.618], [5.551, 0.353, 9.951], [9.585, 2.044, 11.524], [10.016, 9.482, 6.607], [9.395, 3.806, 5.543], [8.816, 3.119, 10.587], [5.643, 5.69, 14.513], [4.27, 10.248, 12.199], [0.58, 0.2, 6.424], [6.935, 9.853, 11.917], [1.262, 1.297, 7.427], [8.175, 3.65, 7.856], [7.003, 2.709, 5.617], [6.44, 3.329, 9.787], [4.42, 5.19, 10.892], [0.353, 3.848, 6.267], [1.536, 0.612, 8.856], [5.041, 6.431, 7.334], [5.827, 1.776, 12.222], [3.737, 4.37, 6.497], [1.948, 5.39, 16.112], [5.783, 1.675, 5.926], [3.136, 2.977, 5.932], [8.775, 1.148, 12.606], [4.432, 2.27, 5.199], [2.722, 3.092, 13.064], [7.929, 3.869, 6.269], [2.934, 5.242, 10.293], [1.085, 0.314, 10.322], [6.676, 9.743, 7.883], [6.801, 7.912, 6.141], [5.627, 1.62, 7.56], [6.175, 0.134, 5.484], [5.249, 2.881, 17.801], [0.434, 5.36, 6.884], [0.163, 8.031, 6.191], [10.265, 8.496, 9.386], [0.845, 9.239, 10.352], [3.219, 6.842, 13.422], [3.312, 6.283, 15.939], [0.928, 6.899, 7.097], [2.892, 5.455, 8.674], [7.207, 5.324, 6.159], [5.605, 0.302, 11.551], [6.946, 6.448, 13.769], [2.17, 3.784, 10.524], [1.052, 8.78, 14.804], [10.712, 1.849, 18.212], [1.978, 9.988, 21.52], [10.722, 7.593, 23.53], [7.366, 8.668, 19.224], [8.926, 4.608, 19.407], [3.725, 0.905, 22.003], [5.137, 5.511, 17.712], [7.297, 3.373, 19.382], [7.227, -0.465, 23.474], [8.334, 6.247, 14.602], [10.723, 6.153, 22.006], [9.062, 0.593, 17.88], [2.383, 3.947, 15.582], [8.934, 9.881, 19.452], [5.474, 7.268, 21.716], [4.024, 8.616, 19.222], [2.047, 9.497, 19.47], [1.999, 2.914, 18.053], [5.475, 8.741, 23.105], [8.986, 4.74, 21.52], [3.724, -0.464, 23.476], [8.971, 7.266, 21.718], [3.617, 1.8, 18.32], [3.766, 0.544, 19.867], [2.169, 8.843, 12.369], [7.221, 7.594, 23.532], [5.474, 2.019, 21.713], [7.226, 4.784, 23.475], [5.475, 3.491, 23.103], [1.959, 4.376, 19.509], [2.016, 8.167, 17.729], [10.727, 4.784, 23.48], [3.725, 4.786, 23.478], [3.725, 7.596, 23.53], [8.986, 9.988, 21.52], [1.977, 4.738, 21.521], [10.727, -0.466, 23.478], [3.774, 7.004, 18.03], [7.199, 3.72, 16.211], [8.975, 2.017, 21.718], [3.594, 5.986, 19.81], [0.528, 6.076, 15.745], [10.749, 5.96, 19.806], [1.974, 7.266, 21.719], [1.893, 5.578, 17.771], [8.94, 4.554, 16.001], [3.723, 6.156, 22.005], [7.222, 6.155, 22.006], [1.975, 8.741, 23.105], [9.162, 5.736, 17.698], [10.587, 8.633, 19.29], [10.652, 3.386, 19.669], [5.479, 9.992, 21.52], [10.726, 2.344, 23.527], [8.975, 8.74, 23.105], [7.223, 2.345, 23.529], [1.977, 2.016, 21.716], [1.977, 3.49, 23.105], [10.688, 7.087, 17.987], [3.727, 2.344, 23.529], [5.954, 0.233, 17.697], [5.565, 4.466, 19.414], [7.224, 0.907, 22.004], [7.204, 5.761, 19.926], [7.248, 0.674, 19.917], [8.978, 3.49, 23.104], [5.779, 9.743, 19.437], [9.298, 3.218, 17.56], [1.273, 2.592, 14.548], [10.726, 0.903, 22.003], [5.476, 4.741, 21.519], [10.139, 3.612, 14.792], [1.892, -0.286, 16.093], [4.83, 8.195, 16.478], [7.048, 0.565, 14.243], [7.077, 3.478, 13.462], [0.476, 6.896, 13.125], [3.76, 3.399, 19.754], [5.295, -0.075, 15.769], [7.011, 6.124, 12.148], [7.355, 2.003, 17.837], [7.245, 7.397, 10.345], [6.031, 4.128, 11.616], [3.637, 0.832, 16.505], [1.814, 0.358, 18.144], [0.721, 1.461, 16.09], [10.662, 0.662, 19.942], [8.888, 9.096, 13.705], [10.07, 7.782, 14.678], [4.473, 7.4, 14.747], [5.164, 4.061, 15.997], [5.268, 2.102, 14.922], [9.684, 8.108, 16.518], [2.13, 0.61, 13.942]]}, "run_times": ["melt and quench of 2 cells with the learned potential PET-MAD, 64 runs (166 atoms): 2,061 to 5,567 s each on 4 vCPUs (AMD EPYC, Intel Xeon).", "r²SCAN relaxation in VASP, 128 runs (166 atoms): 935 to 7,889 s each on 16 vCPUs (AMD EPYC, Intel Xeon).", "HSE06 single point in VASP, 4 runs (166 atoms): 1,552 to 1,945 s each on 16 vCPUs (AMD EPYC)."]}